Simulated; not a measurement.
{"formula": "RbAuNpTe3", "space_group": "Cmcm", "property": "magnetic ordering temperature, exchange couplings and magnons", "method": {"name": "r²SCAN linear response, with a classical Monte Carlo", "program": "The DFT code and UppASD 6.0.2", "known_error": "Our tests had too few crystals with such spins to give its error."}, "notes": ["These values belong to the calculated collinear order, which may well not be the real one, and another order would have others.", "The spins are turned slightly, with all the electrons free to relax, and the energy is mapped on E = −Σ J e·e over pairs of unit vectors, so a positive J favours parallel spins.", "The response is on a k-mesh of 126 points, with 252 empty bands and a smearing of 0.1 eV.", "The Curie–Weiss temperature is much rougher than an ordering temperature, and can have the wrong sign where couplings compete.", "With the same couplings, quantum spins S would have mean-field and Curie–Weiss temperatures (S + 1)/S times as large as these classical ones.", "The remaining notes are on the crystal's structure and ground state.", "A partly filled 5f shell has several states in r²SCAN, and a calculation can end in one that is up to 0.1 eV per atom above the lowest, with another gap and another ranking of the magnetic orders.", "The ground state's moments on neptunium are the spins alone, without the orbital moments that spin–orbit coupling brings. The real moments on neptunium, and their order, may be quite different, or they may vanish.", "With moments on an open 5f shell, the gap in r²SCAN+rVV10 was typically one to two thirds of HSE06's in our tests, both without spin–orbit coupling, which may narrow them.", "r²SCAN+rVV10 can choose the wrong magnetic order, or give one to a crystal that really has none."], "caution": "Some of these results are doubtful; see the notes after them.", "values": {"neel_temperature_K": null}, "structure": {"cell": {"a": 4.402, "b": 15.901, "c": 11.378}, "sites": [["Rb", "4c", 0, 0.2467, 0.25], ["Au", "4c", 0, 0.5382, 0.25], ["Np", "4a", 0, 0, 0], ["Te", "4c", 0, 0.9305, 0.25], ["Te", "8f", 0, 0.3686, 0.5478]], "relaxed_in": "r²SCAN+rVV10", "starting_structure": "a calculated one from the Open Quantum Materials Database"}, "ground_state": {"method": "r²SCAN+rVV10", "program": "dft", "energy_above_hull_meV_per_atom": 0, "magnetic_order": "antiferromagnetic", "kind_of_order_is_decided_in_this_method": false}, "notes_on_the_results": {"notes": ["Because of the f moments of Np, none of the figures below is given as a value.", "In this calculation it is an insulator. Its spins are Np 3.12 μB, with what they induce around them. Spin–orbit coupling is left out, and the functional describes the f moments of Np badly, so what follows may be far from the truth.", "The chief couplings in meV, each with the first atom's number of such neighbours and how their spins lie: Np–Np −2.48 (2 at 4.40 Å, opposed), −0.80 (2 at 5.69 Å, opposed), +0.26 (4 at 7.19 Å, parallel), −0.09 (4 at 8.25 Å, half opposed), −2.35 (2 at 8.80 Å, parallel), −0.30 (4 at 10.34 Å, half opposed). They are chosen by strength, number and nearness, and the strongest left out is Np–Np −0.39 (2 at 11.38 Å, parallel).", "All of one atom's couplings add up to: Np +3.52 meV. In such a sum each counts as positive where it favours this order. The model fades them out between 7 and 14 Å, and each sum is of the faded ones, though the chief couplings are given whole. In the model, parallel spins lie 7.2 meV per spin above this order, with the structure held.", "Cooled in UppASD, the model ends in a spiral or canted state, 1.7 meV per spin below this order. That gain is 49.4% of the cooled state's energy. In that state the Np–Np pairs at 4.40 Å that are opposed in this order have a mean cosine of −0.38, and the Np–Np pairs at 8.80 Å that are parallel in this order have a mean cosine of −0.71.", "In a classical Monte Carlo (UppASD) the cooled state orders at 13 K, against 26 K in mean field. That state isn't the collinear order that was calculated. Couplings from small turns may not hold so far from the calculated order, so they suggest only that turning some spins would lower it. The order's stiffness depends on distant couplings, which fade out of the model between 7 and 14 Å, so the Monte Carlo's figure is rough. The Curie–Weiss temperature is −42 K for these classical spins.", "In our tests this response put near neighbours' couplings up to about 4 meV too far in favour of the order that it started from. With couplings as weak as these, that can decide whether the order is stable, and raise its temperature and its magnons' energies and speeds.", "The remaining notes are on the crystal's structure and ground state.", "The magnetic order is undecided, since the states that were compared may fill their orbitals differently.", "An earlier run with moments ended about 34 meV per atom below the ground state that is given, in a state of the electrons that the final runs didn't find again. So the crystal's energy is probably too high by about that, and the differences between its magnetic orders are in doubt.", "The ground state's band edges weren't searched for again with spin–orbit coupling, so its gap with that may be too wide."]}, "run_times": {"this_property": ["r²SCAN single point (24 atoms, 20 k-points, spin-polarised, light settings): 2.0 min on 16 vCPUs (Intel Xeon).", "r²SCAN single point with exchange couplings (24 atoms, 126 k-points, spin-polarised): 73 min on 32 vCPUs (Intel Xeon).", "UppASD, classical Heisenberg Monte Carlo temperature scan with the model's ground state (4 spins and 100 couplings per cell, supercells of some thousands of spins): 23 s on 16 vCPUs (AMD EPYC).", "Together these used 40 vCPU-hours."]}}